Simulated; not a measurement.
{"formula": "Ba8As4Br3Cl", "space_group": "R-3m", "property": "spin–orbit splittings at the band edges", "method": {"name": "r²SCAN with spin–orbit coupling", "program": "dft", "known_error": "In our tests on 11 semiconductors with no atom heavier than tellurium, r²SCAN's split-off energies were typically 5% under the measured ones (in Carrier and Wei, arXiv:cond-mat/0403409), while its gaps are usually too narrow, and its spin splittings have had only one test against measurement (Sakano et al., arXiv:1205.3005)."}, "notes": ["The bands, and so the gap, were made self-consistent with spin–orbit coupling, with no atom moved.", "The crystal has an inversion, which with time reversal keeps every level twofold, so no band's spins are split.", "The remaining notes are on the crystal's structure and ground state.", "The gap in r²SCAN+rVV10 is typically 20 to 30% too narrow, by our tests."], "structure": {"cell": {"a": 9.505, "c": 23.044}, "sites": [["Ba", "6c", 0, 0, 0.2595], ["Ba", "18h", 0.1655, 0.8345, 0.5922], ["As", "3a", 0, 0, 0], ["As", "9e", 0.5, 0, 0], ["Br", "9d", 0.5, 0, 0.5], ["Cl", "3b", 0, 0, 0.5]], "relaxed_in": "r²SCAN+rVV10", "starting_structure": "a calculated one from the Alexandria database"}, "values": {"r²SCAN_gap_without_the_coupling_eV": 1.36, "r²SCAN_gap_with_the_coupling_eV": 1.32, "valence_top_at": "Γ", "conduction_bottom_at": "Γ", "valence_spin_splitting_meV": 0, "valence_spin_splitting_coefficient_α_eV_Å": 0, "conduction_spin_splitting_meV": 0, "conduction_spin_splitting_coefficient_α_eV_Å": 0}, "ground_state": {"method": "r²SCAN+rVV10", "program": "dft", "energy_above_hull_meV_per_atom": 2, "magnetic_order": "none"}, "notes_on_the_results": {"notes": ["Without the coupling, the conduction edge at Γ has three levels within 4.8 meV. With it, the second pair of levels there lies 4.8 meV higher than the first, and the third 4.9 meV higher. The closest fit to one threefold level has a split-off energy of under 1 meV. That doesn't count as a value, since unrelated levels can fit so small an energy by chance.", "Without the coupling, the valence edge isn't a threefold level that lies clear of the other bands, so it gets no split-off energy."]}, "run_times": {"this_property": ["r²SCAN single point, 2 runs (16 atoms): 16 s (16 k-points) and 44 s (4×4×4 k-mesh) on 4 vCPUs (Intel Xeon).", "r²SCAN single point with band energies (16 atoms, 16 k-points, bands at 27 k-points): 11 s on 16 vCPUs (AMD EPYC).", "r²SCAN single point with band energies, 3 runs (16 atoms, 16 k-points): from 22 s (bands at 4 k-points) to 30 s (bands at 6 k-points) on 4 vCPUs (Intel Xeon), summing to 76 s.", "r²SCAN+SOC single point with band energies (16 atoms, 16 k-points, with a search for the band edges over many further k-points): 13 s on 16 vCPUs (AMD EPYC).", "Together these used 15 vCPU-minutes."]}}